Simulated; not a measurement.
{"step": "Hf(NH2)F* → Hf(NH2)* + F*", "face": "HfN(100)", "about": "Part of a network of reactions for the thermal atomic layer deposition of HfN on itself. The slab was cut from the crystal at rev-vdW-DF2's lattice (a = 4.529 Å), and is 6.9 Å thick, with its lowest 50% of atoms held and Hf and N outermost. In rev-vdW-DF2 it had the lowest surface energy of 6 endings with the film's own formula, of 6 low-index faces that aren't polar, each in its smallest cell. In rev-vdW-DF2's tests of this slab with Cl, CO and an adatom, a finer k-mesh than the energies' moved an energy of adsorption by up to 0.02 eV (1.1%), a wider cell (where the site was the same) by 0.01 eV (0.6%), and more held layers by 0.07 eV (3.0%), where the percentages are of those energies' mean size. Its low work function can bring the program's warning of density in the vacuum, but 7.5 Å more vacuum moved the energies of NH₃, NH₂ and Br by at most 0.001 eV (0.1% of their binding). Vibrations are taken on a rigid slab, so by the reduced mass the stretch of a bond to one of its N, other than H's, can be a quarter or more too low.", "method": "Plane-wave PAW DFT in our DFT code. rev-vdW-DF2 made the structures and vibrations, from starts that learned potentials proposed, and r²SCAN+rVV10, optB88-vdW and RPBE are single points on those structures. optB88-vdW is close kin to rev-vdW-DF2, so their agreement shows little, and RPBE has no dispersion, so it binds large fragments too weakly. A star marks what is adsorbed. Each fragment is alone in its cell on a clean face, where a film that grows is crowded and rough. Energies are electronic, with no zero-point energy unless they say so. The slab is Hf40N40, with its lowest 40 atoms held, in a cell of 1.03 nm² by 22.5 Å, with a dipole correction. Its k-mesh is 2×2 shifted for structures and 3×3 for energies, which are extrapolated from a Gaussian smearing of 0.2 eV. Each energy had a search for lower electronic states. rev-vdW-DF2's also tested for a magnet, and the other methods have spin only where it found one. Wavenumbers are with the slab held still, so by the reduced mass the stretch of a bond to one of its atoms is too low, by up to about half where that atom is much the lighter. Reactants and products are each at their lowest found, and apart, from runs that aren't among those timed here. Atoms count as bonded within 1.22 times the sum of their covalent radii plus 0.1 Å, and hollows of different stacking aren't told apart.", "search": "The learned potential PET-MAD began 18 scans and 40 guesses with the bonds half made, and refined the lowest, which it also tried at 24 other places. Another learned potential climbed from 32 copies of the lowest tops. DFT tried 2 of the lowest paths, and a lower one may exist. Moves between sites and conformers are taken to be faster than the step. One calculator jumped between all these structures, which is the likely cause of any warning on its trajectory's energy.", "known_errors": ["Against 15 barriers of small molecules on Ru, Rh, Ir and NiAl, derived from measurements (three are those of functionals that match molecular beams, one of them RPBE), the mean absolute error was 0.41 eV (46% of the mean size) in rev-vdW-DF2, 0.50 (55%) in r²SCAN+rVV10, 0.35 (39%) in optB88-vdW and 0.16 (18%) in RPBE. On average rev-vdW-DF2 put the 7 from the gas 0.56 eV (77%) too low, the 5 splittings on the surface 0.29 eV (31%) too low and the 3 recombinations 0.28 eV (22%) too high. In rev-vdW-DF2, 29 differences between them of over 0.2 eV (0.87 on average) were 58% off, and 86% had the right sign. So rev-vdW-DF2 missed our pass mark (0.2 eV and 25%, with differences under 50% off and 85% right in sign). RPBE met it. Trends between faces are barely tested. No measured case had a halogen, a precursor or a large ligand, or was on Mo or a silicide.", "In all 26 whole reactions that were checked against tabulated enthalpies (of metal halides, carbonyls and RuO₄), all four methods put the way from the gaseous precursor to the film too far uphill, by a mean 1.6 to 1.9 eV a molecule (47% to 57% of the mean size). Their spread doesn't show this error, and how it's shared among the steps is unknown.", "A random 162 steps were searched again on PET-MAD alone, about three times as hard and from another seed. In rev-vdW-DF2 its top was over 0.1 eV lower (about 14% of a typical barrier) in 24, and that much higher in 11. Only 10 of the lower ones were converged saddles that lead to the products, and those were at most 0.5 eV lower.", "As a test of the program alone, VASP made r²SCAN+rVV10 single points on the same structures for 1099 steps of smaller fragments without spin. Its barriers differed from our DFT code's by a mean 0.004 eV (0.6% of their mean size), and by at most 0.03."], "outcome": "The top is a saddle that was converged on DFT's forces, with a negative curvature along its mode. DFT relaxations from its two sides gave the structures before and after it. Those could stop at 0.05 eV/Å, so either may be a shelf and no true minimum.", "top_above_the_reactants_eV": {"rev-vdW-DF2": 1.66, "r²SCAN+rVV10": 1.71, "optB88-vdW": 1.62, "RPBE": 1.63, "range": "0.09 eV, 5% of their mean size (0.09 eV without RPBE)"}, "reaction_energy_eV": {"rev-vdW-DF2": 1.02, "r²SCAN+rVV10": 0.9, "optB88-vdW": 0.96, "RPBE": 0.82, "range": "0.20 eV, 22% of their mean size (0.12 eV without RPBE)", "signs": "agree"}, "rates": {"about": "By transition-state theory, at kT/h over the highest in free energy of the top and the two sides, with no tunnelling, diffusion or count of equivalent paths. Where two fragments meet, a constant is per site, and is to be multiplied by both coverages. The adsorbate's atoms vibrate harmonically on a rigid slab, with imaginary modes and those under 50 cm⁻¹ raised to that, which understates the entropy of what is loosely bound.", "°C": [200, 300, 400], "forward": {"rev-vdW-DF2_zero_point_change_to_the_top_eV": -0.02, "rev-vdW-DF2_prefactor_over_the_top_at_300_°C_per_s": "4.6e+12", "log10_rate_constant_per_s": {"rev-vdW-DF2": [-4.8, -1.7, 0.4], "r²SCAN+rVV10": [-5.4, -2.2, 0.0], "optB88-vdW": [-4.4, -1.4, 0.7], "RPBE": [-4.6, -1.5, 0.6], "range": [1.0, 0.8, 0.7], "range_without_RPBE": [1.0, 0.8, 0.7]}}, "backward": {"rev-vdW-DF2_zero_point_change_to_the_top_eV": -0.01, "rev-vdW-DF2_prefactor_over_the_top_at_300_°C_per_s": "2.0e+12", "log10_rate_constant_per_s": {"rev-vdW-DF2": [5.6, 6.8, 7.6], "r²SCAN+rVV10": [3.7, 5.2, 6.3], "optB88-vdW": [5.4, 6.6, 7.5], "RPBE": [3.7, 5.2, 6.3], "range": [1.9, 1.6, 1.3], "range_without_RPBE": [1.9, 1.6, 1.3]}}}, "in_rev-vdW-DF2": {"apart": {"Hf(NH2)F*": "Hf to 4 Hf and 1 N; F to 1 Hf; N to 1 Hf", "Hf(NH2)*": "Hf to 4 Hf and 1 N; N to 1 Hf", "F*": "F to 1 Hf"}, "along_the_path": {"before": {"eV_against_the_top_on_the_structures_mesh": -1.63, "parting_Hf1–F2_Å": 2.06, "bonded": "Hf to 4 Hf and 1 N; F to 1 Hf; N to 1 Hf"}, "top": {"eV_against_the_top_on_the_structures_mesh": 0.0, "parting_Hf1–F2_Å": 3.52, "bonded": "Hf to 4 Hf and 1 N; F to 2 Hf; N to 1 Hf"}, "after": {"eV_against_the_top_on_the_structures_mesh": -0.75, "parting_Hf1–F2_Å": 4.87, "bonded": "Hf to 4 Hf and 1 N; F to 1 Hf; N to 1 Hf"}}, "at_the_top": {"bonds_to_the_slab_Å": {"Hf1–N(s)": [2.1], "Hf1–Hf(s)": [3.06, 3.07, 3.12, 3.14], "F2–Hf(s)": [2.22, 2.42], "N3–Hf(s)": [2.3]}, "own_bonds_Å": {"Hf1–N3": 2.12, "N3–H4": 1.03, "N3–H5": 1.03}, "bader_charge_e": -0.71, "bader_charges_e": {"Hf1": 0.76, "F2": -0.81, "N3": -1.34, "H4": 0.35, "H5": 0.34}, "work_function_eV": {"clean": 2.87, "with_it": 2.89}, "d_band_centre_of_the_bonded_atoms_when_clean_eV": 1.44, "largest_move_of_a_slab_atom_Å": 0.2, "wavenumbers_cm-1": "112i 68 78 133 148 232 323 326 477 492 585 592 1448 3278 3363", "structure_Å": "Hf1 0.00 0.00 2.07; F2 3.45 -0.64 1.75; N3 -1.92 0.88 2.29; H4 -2.66 0.31 2.73; H5 -1.93 1.82 2.71; Hf(s) -2.07 0.93 0.00; Hf(s) -0.98 -2.14 -0.01; Hf(s) 2.10 -1.10 0.04; Hf(s) 1.03 1.97 -0.04; N(s) 0.02 -0.08 -0.03; Hf(s) 4.99 -0.12 -0.04"}}, "run_times": ["a search for a fragment's poses with the learned potential PET-MAD (85 atoms): 455 s on 16 vCPUs (Intel Xeon).", "a search for a step's saddles with the learned potential PET-MAD (85 atoms): 1,369 s on 16 vCPUs (AMD EPYC).", "rev-vdW-DF2 search for a saddle and its ends in our DFT code, with the learned potential PET-MAD choosing the steps (85 atoms): 2,894 s on 16 vCPUs (Intel Xeon).", "rev-vdW-DF2 relaxation of a slab in our DFT code (80 atoms): 41 s on 16 vCPUs (AMD EPYC).", "rev-vdW-DF2 single point on a slab in our DFT code, with a search for lower electronic states, 3 runs (80 to 85 atoms): 29 to 620 s each on 16 vCPUs (AMD EPYC).", "r²SCAN+rVV10 single point on a slab in our DFT code, with a search for lower electronic states, 2 runs (80 to 85 atoms): 399 to 434 s each on 16 vCPUs (Intel Xeon).", "optB88-vdW single point on a slab in our DFT code, with a search for lower electronic states, 2 runs (80 to 85 atoms): 74 to 164 s each on 16 vCPUs (AMD EPYC, Intel Xeon).", "RPBE single point on a slab in our DFT code, with a search for lower electronic states, 2 runs (80 to 85 atoms): 51 to 114 s each on 16 vCPUs (AMD EPYC, Intel Xeon).", "searches for saddles and their ends with a learned potential, and not DFT (85 atoms): 20 s on one shared H100.", "rev-vdW-DF2 force constants of an adsorbate by finite differences in our DFT code (85 atoms): 1,039 s on 16 vCPUs (AMD EPYC)."]}